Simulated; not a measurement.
{"formula": "C7H12N12O4S", "space_group": "P-1", "property": "electric field gradients and quadrupole couplings", "method": {"name": "r²SCAN+rVV10", "program": "dft", "known_error": "In our tests on 74 crystals, 83 quadrupole couplings of various elements lay typically 10% from the measured ones, and within 25% four times in five, though small ones can be far off."}, "notes": ["The gradients are for atoms at rest. Vzz is the tensor's principal value of largest size. A coupling is the size of eQVzz/h, for the isotope's tabulated quadrupole moment Q (Stone, IAEA, INDC(NDS)-0833, 2021). A site's number counts its element's sites in the structure's order.", "Our tests had no ²H, and no ¹⁴N in a molecule. Where water or a CH₃, NH₃ or NH₄ group turns, a measured coupling is an average, and can be far smaller.", "The remaining notes are on the crystal's structure and ground state.", "In a crystal of molecules, the gap in r²SCAN+rVV10 was typically 35 to 45% narrower than by G₀W₀ in our tests."], "caution": "Some of these results are doubtful; see the notes after them.", "values": {"sites": {"C1": {"Vzz_1e21_V_per_m2": 1.47, "asymmetry": 0.88}, "C2": {"Vzz_1e21_V_per_m2": -1.49, "asymmetry": 0.26}, "C3": {"Vzz_1e21_V_per_m2": 1.49, "asymmetry": 0.83}, "C4": {"Vzz_1e21_V_per_m2": -1.08, "asymmetry": 0.68}, "C5": {"Vzz_1e21_V_per_m2": 2.39, "asymmetry": 0.16}, "C6": {"Vzz_1e21_V_per_m2": -1.47, "asymmetry": 0.33}, "C7": {"Vzz_1e21_V_per_m2": 2.48, "asymmetry": 0.02}, "H1": {"Vzz_1e21_V_per_m2": 2.42, "asymmetry": 0.17, "isotope": "2H", "quadrupole_coupling_size_MHz": 0.167, "highest_NQR_line_MHz": 0.132}, "H2": {"Vzz_1e21_V_per_m2": 2.71, "asymmetry": 0.03, "isotope": "2H", "quadrupole_coupling_size_MHz": 0.187, "highest_NQR_line_MHz": 0.142}, "H3": {"Vzz_1e21_V_per_m2": 2.68, "asymmetry": 0.04, "isotope": "2H", "quadrupole_coupling_size_MHz": 0.185, "highest_NQR_line_MHz": 0.141}, "H4": {"Vzz_1e21_V_per_m2": 2.13, "asymmetry": 0.24, "isotope": "2H", "quadrupole_coupling_size_MHz": 0.147, "highest_NQR_line_MHz": 0.119}, "H5": {"Vzz_1e21_V_per_m2": 2.15, "asymmetry": 0.22, "isotope": "2H", "quadrupole_coupling_size_MHz": 0.149, "highest_NQR_line_MHz": 0.12}, "H6": {"Vzz_1e21_V_per_m2": 2.74, "asymmetry": 0.1, "isotope": "2H", "quadrupole_coupling_size_MHz": 0.189, "highest_NQR_line_MHz": 0.147}, "H7": {"Vzz_1e21_V_per_m2": 2.74, "asymmetry": 0.04, "isotope": "2H", "quadrupole_coupling_size_MHz": 0.189, "highest_NQR_line_MHz": 0.144}, "H8": {"Vzz_1e21_V_per_m2": 2.77, "asymmetry": 0.03, "isotope": "2H", "quadrupole_coupling_size_MHz": 0.191, "highest_NQR_line_MHz": 0.145}, "H9": {"Vzz_1e21_V_per_m2": 4.28, "asymmetry": 0.1, "isotope": "2H", "quadrupole_coupling_size_MHz": 0.296, "highest_NQR_line_MHz": 0.229}, "H10": {"Vzz_1e21_V_per_m2": 2.73, "asymmetry": 0.05, "isotope": "2H", "quadrupole_coupling_size_MHz": 0.189, "highest_NQR_line_MHz": 0.144}, "H11": {"Vzz_1e21_V_per_m2": 2.73, "asymmetry": 0.03, "isotope": "2H", "quadrupole_coupling_size_MHz": 0.189, "highest_NQR_line_MHz": 0.143}, "H12": {"Vzz_1e21_V_per_m2": 3.44, "asymmetry": 0.14, "isotope": "2H", "quadrupole_coupling_size_MHz": 0.238, "highest_NQR_line_MHz": 0.187}, "O1": {"Vzz_1e21_V_per_m2": 17.1, "asymmetry": 0.2, "isotope": "17O", "quadrupole_coupling_size_MHz": 10.6, "highest_NQR_line_MHz": 3.15}, "O2": {"Vzz_1e21_V_per_m2": 20.9, "asymmetry": 0.96, "isotope": "17O", "quadrupole_coupling_size_MHz": 12.9, "highest_NQR_line_MHz": 3.45}, "O3": {"Vzz_1e21_V_per_m2": -15.1, "asymmetry": 0.74, "isotope": "17O", "quadrupole_coupling_size_MHz": 9.35, "highest_NQR_line_MHz": 2.58}, "O4": {"Vzz_1e21_V_per_m2": 21.0, "asymmetry": 0.98, "isotope": "17O", "quadrupole_coupling_size_MHz": 13.0, "highest_NQR_line_MHz": 3.45}, "N1": {"Vzz_1e21_V_per_m2": -4.97, "asymmetry": 0.97, "isotope": "14N", "quadrupole_coupling_size_MHz": 2.46, "highest_NQR_line_MHz": 2.44}, "N2": {"Vzz_1e21_V_per_m2": -9.75, "asymmetry": 0.36, "Vzz_axis": "at 54° to its shortest bond (to N)", "isotope": "14N", "quadrupole_coupling_size_MHz": 4.82, "highest_NQR_line_MHz": 4.05}, "N3": {"Vzz_1e21_V_per_m2": -8.61, "asymmetry": 0.46, "Vzz_axis": "at 43° to its shortest bond (to C)", "isotope": "14N", "quadrupole_coupling_size_MHz": 4.26, "highest_NQR_line_MHz": 3.68}, "N4": {"Vzz_1e21_V_per_m2": -4.79, "asymmetry": 0.9, "Vzz_axis": "at 90° to the line to its nearest atom, an H", "isotope": "14N", "quadrupole_coupling_size_MHz": 2.37, "highest_NQR_line_MHz": 2.31}, "N5": {"Vzz_1e21_V_per_m2": -9.56, "asymmetry": 0.55, "Vzz_axis": "at 46° to its shortest bond (to N)", "isotope": "14N", "quadrupole_coupling_size_MHz": 4.72, "highest_NQR_line_MHz": 4.19}, "N6": {"Vzz_1e21_V_per_m2": 4.98, "asymmetry": 0.74, "Vzz_axis": "at 80° to the line to its nearest atom, an H", "isotope": "14N", "quadrupole_coupling_size_MHz": 2.46, "highest_NQR_line_MHz": 2.3}, "N7": {"Vzz_1e21_V_per_m2": 5.08, "asymmetry": 0.6, "Vzz_axis": "at 78° to the line to its nearest atom, an H", "isotope": "14N", "quadrupole_coupling_size_MHz": 2.51, "highest_NQR_line_MHz": 2.26}, "N8": {"Vzz_1e21_V_per_m2": 9.83, "asymmetry": 0.08, "Vzz_axis": "at 21° to its shortest bond (to N)", "isotope": "14N", "quadrupole_coupling_size_MHz": 4.86, "highest_NQR_line_MHz": 3.74}, "N9": {"Vzz_1e21_V_per_m2": -0.99, "asymmetry": 0.77, "Vzz_axis": "at 89° to its shortest bond (to O)", "isotope": "14N", "quadrupole_coupling_size_MHz": 0.488, "highest_NQR_line_MHz": 0.46}, "N10": {"Vzz_1e21_V_per_m2": -8.32, "asymmetry": 0.51, "Vzz_axis": "at 43° to its shortest bond (to C)", "isotope": "14N", "quadrupole_coupling_size_MHz": 4.11, "highest_NQR_line_MHz": 3.62}, "N11": {"Vzz_1e21_V_per_m2": -9.46, "asymmetry": 0.56, "Vzz_axis": "at 46° to its shortest bond (to N)", "isotope": "14N", "quadrupole_coupling_size_MHz": 4.68, "highest_NQR_line_MHz": 4.16}, "N12": {"Vzz_1e21_V_per_m2": -9.55, "asymmetry": 0.42, "Vzz_axis": "at 54° to its shortest bond (to N)", "isotope": "14N", "quadrupole_coupling_size_MHz": 4.72, "highest_NQR_line_MHz": 4.03}, "S": {"Vzz_1e21_V_per_m2": -21.3, "asymmetry": 0.47, "isotope": "33S", "quadrupole_coupling_size_MHz": 35.8, "highest_NQR_line_MHz": 18.5}}}, "structure": {"cell": {"a": 7.162, "b": 7.681, "c": 13.054, "alpha": 81.56, "beta": 86.93, "gamma": 78.13}, "sites": [["C", "2i", 0.0037, 0.2487, 0.0244], ["C", "2i", 0.0481, 0.7503, 0.0802], ["C", "2i", 0.0754, 0.8046, 0.8805], ["C", "2i", 0.179, 0.3047, 0.1466], ["C", "2i", 0.2053, 0.5321, 0.5502], ["C", "2i", 0.2366, 0.8877, 0.8551], ["C", "2i", 0.3294, 0.8233, 0.4487], ["H", "2i", 0.0117, 0.208, 0.2735], ["H", "2i", 0.0985, 0.4813, 0.6023], ["H", "2i", 0.2193, 0.4701, 0.4793], ["H", "2i", 0.2556, 0.365, 0.9887], ["H", "2i", 0.2519, 0.9151, 0.6889], ["H", "2i", 0.3019, 0.8614, 0.0713], ["H", "2i", 0.2988, 0.968, 0.4241], ["H", "2i", 0.3418, 0.5094, 0.5876], ["H", "2i", 0.3509, 0.4163, 0.835], ["H", "2i", 0.3565, 0.7551, 0.3803], ["H", "2i", 0.4478, 0.7827, 0.5021], ["H", "2i", 0.4926, 0.5112, 0.8804], ["O", "2i", 0.1106, 0.8535, 0.6145], ["O", "2i", 0.2262, 0.2888, 0.3457], ["O", "2i", 0.3901, 0.4446, 0.8992], ["O", "2i", 0.4717, 0.4155, 0.3119], ["N", "2i", 0.036, 0.2308, 0.1939], ["N", "2i", 0.0445, 0.711, 0.2455], ["N", "2i", 0.0491, 0.3106, 0.8371], ["N", "2i", 0.1607, 0.3148, 0.0437], ["N", "2i", 0.1918, 0.7813, 0.2168], ["N", "2i", 0.1968, 0.8066, 0.1135], ["N", "2i", 0.3003, 0.9384, 0.7592], ["N", "2i", 0.3219, 0.3678, 0.1809], ["N", "2i", 0.3379, 0.356, 0.2835], ["N", "2i", 0.3437, 0.9359, 0.922], ["N", "2i", 0.4468, 0.0184, 0.7663], ["N", "2i", 0.4714, 0.016, 0.8642], ["S", "2i", 0.1203, 0.7683, 0.5149]], "relaxed_in": "r²SCAN+rVV10", "starting_structure": "a measured one from the Crystallography Open Database"}, "ground_state": {"method": "r²SCAN+rVV10", "program": "dft", "energy_above_hull_meV_per_atom": 336, "magnetic_order": "none"}, "notes_on_the_results": {"notes": ["By Löwdin's projections, N2's p orbital along the axis of Vzz holds 1.49 electrons, and the two across it 1.05 each on average; N5's p orbital along the axis of Vzz holds 1.47 electrons, and the two across it 1.05 each on average; N8's p orbital along the axis of Vzz holds 0.98 electrons, and the two across it 1.46 each on average. These counts move charge from anions to cations, so they compare only between sites with like neighbours, and to about 0.03 electron. In our tests such counts followed large changes of a gradient, but not always those of about 10%.", "Where the asymmetry is near 1, Vzz's sign and axis say little."]}, "run_times": {"this_property": ["r²SCAN+rVV10 single point with electric field gradients (72 atoms, 60 k-points): 20 s on 16 vCPUs (AMD EPYC).", "r²SCAN+rVV10 single point (72 atoms, 60 k-points): 84 s on 16 vCPUs (Intel Xeon).", "Together these used 28 vCPU-minutes."]}}